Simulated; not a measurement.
{"formula": "V4Ni2N", "space_group": "Fd-3m", "property": "orbital make-up of the electronic states", "method": {"name": "r²SCAN, with Löwdin's projections of the states", "program": "our DFT code", "known_error": "In our tests on 61 crystals, our DFT code and VASP agreed within 0.05 eV on a centre and 1 point on a share nine times in ten, but another choice of orbitals often changes a share by 10 to 60% of itself, and typically moves a centre by 0.1 eV, or by 0.3 for an early metal's d and 0.7 for a metal's p."}, "notes": ["Our DFT code projects the states on free atoms' orbitals, made orthogonal by Löwdin's method, and our own script averages over energy, so counts and shares are approximate.", "A shell's centre is the mean energy of the middle 80% of its filled states, over all its element's atoms, and its marks are the means around their 10% and 90% points. Its count includes its share of the bonds, so a formally empty shell has one too.", "What a shell has below the lowest energy that is counted, as in the 2s bands of N, O and F, is left out, so its count can be short.", "Energies are from the Fermi level, and states are counted down to −12 eV. A shell may have gaps between its marks, so its centre is a mean and needn't be a level. Weight in a distant band can pull a mark far out, and the centre too.", "Densities of states are of both spins, and are converged to about 5%, except beside narrow peaks and in dips. Those at the Fermi level are averaged over about 0.1 eV, so beside a steep edge they take in its tail.", "The rest of the states lies in shells that aren't named, such as most elements' outer s, or in no orbital, as between the atoms. Most metals' empty p shells aren't projected on, so their neighbours' counts and shares take in part of that weight."], "caution": "The crystal's structure or ground state is in some doubt; see the notes after the results.", "values": {"filled_shells": {"V 3d": {"electrons_per_atom": 3.9, "centre_eV": -2.13, "lower_mark_eV": -5.2, "upper_mark_eV": -0.4}, "Ni 3d": {"electrons_per_atom": 8.8, "centre_eV": -2.65, "lower_mark_eV": -4.0, "upper_mark_eV": -0.9}, "N 2p": {"electrons_per_atom": 4.1, "centre_eV": -6.09, "lower_mark_eV": -7.2, "upper_mark_eV": -4.3}}, "states_at_the_fermi_level_per_eV_per_atom": 0.63, "mean_states_per_eV_per_atom_in_ranges_from_the_fermi_level": {"−1.5 to 0 eV": 0.93, "−0.3 to 0 eV": 0.75, "0 to 0.3 eV": 0.61, "0 to 1.5 eV": 0.89}, "shares_at_the_fermi_level_percent": {"V 3d": 72, "Ni 3d": 22, "N 2p": 1, "the rest": 5}, "states_at_the_fermi_level_per_eV_per_atom_of_its_element": {"V 3d": 0.79, "Ni 3d": 0.48, "N 2p": 0.045}}, "structure": {"origin_choice": 2, "cell": {"a": 10.782}, "sites": [["V", "16c", 0, 0, 0], ["V", "48f", 0.4435, 0.125, 0.125], ["Ni", "32e", 0.2067, 0.2067, 0.2067], ["N", "16d", 0.5, 0.5, 0.5]], "relaxed_in": "r²SCAN", "starting_structure": "a calculated one from the Materials Project"}, "ground_state": {"method": "r²SCAN", "program": "our DFT code", "energy_above_hull_meV_per_atom": 0, "magnetic_order": "antiferromagnetic"}, "notes_on_the_results": {"notes": ["Within 1.5 eV of the Fermi level the density of states, per eV and atom and averaged over about 0.1 eV, is highest (1.63) at the upper end of that range. Within 1.5 eV of the Fermi level it is lowest (0.57) at +0.25 eV.", "The remaining notes are on the crystal's structure and ground state.", "DFT often gives a metal weak moments that the real one lacks, so this one's may not be real.", "In its magnetic order, a distortion shifts atoms by up to 0.05 Å, which is averaged out in the structure that is given."]}, "run_times": {"this_property": ["Our DFT code, r²SCAN single point with density of states (56 atoms, 100 k-points, 486-point k-mesh for the density of states, spin-polarised): 20 min on 16 vCPUs (AMD EPYC)."]}}